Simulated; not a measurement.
{"formula": "Sb2O5", "space_group": "C2/c", "property": "relaxed structure and ground state", "method": {"name": "r²SCAN+rVV10", "program": "dft", "spin_orbit_shift_from": {"band gap": "r²SCAN+rVV10+SOC", "formation energy": "r²SCAN+rVV10+SOC"}, "in_general": "The crystal is relaxed with density functional theory in a plane-wave PAW code, using r²SCAN+rVV10, with spin. That is r²SCAN, a meta-GGA functional, with the nonlocal rVV10 term for dispersion forces. DFT starts from a learned potential's guess (PET-MAD or PET-OMat) where that lies near the starting structure, and from the starting structure too where the guess goes far. A few collinear magnetic orders are tried wherever a moment survives, and the relaxation keeps the starting symmetry unless such an order lowers it. All this is at 0 K, for perfectly ordered crystals, without zero-point energy, spin–orbit coupling or a Hubbard U.", "caveats": ["This is the usual monoclinic Sb₂O₅. An early report has it as cubic."]}, "structure": {"cell": {"a": 12.657, "b": 4.787, "c": 5.431, "beta": 103.87}, "sites": [["Sb", "8f", 0.1379, 0.2414, 0.279], ["O", "4e", 0, 0.4221, 0.25], ["O", "8f", 0.1021, 0.0862, 0.9479], ["O", "8f", 0.2027, 0.4202, 0.6239]], "relaxed_in": "r²SCAN+rVV10", "starting_structure": "a measured one from the Crystallography Open Database", "before_relaxation": {"space_group": "C2/c", "cell": {"a": 12.646, "b": 4.782, "c": 5.425, "beta": 103.91}, "sites": [["Sb", "8f", 0.1378, 0.2409, 0.2798], ["O", "4e", 0, 0.4194, 0.25], ["O", "8f", 0.1029, 0.0853, 0.949], ["O", "8f", 0.2029, 0.4201, 0.6248]]}}, "values": {"volume_Å3_per_atom": 11.41, "density_g_per_cm3": 6.73, "formation_energy_eV_per_atom": -1.494, "cohesive_energy_eV_per_atom": 4.33, "band_gap_eV": 1.41, "least_direct_gap_eV": 1.45, "formation_energy_with_spin_orbit_eV_per_atom": -1.482, "band_gap_with_spin_orbit_eV": 1.41, "magnetic_order": "none"}, "measured": ["Measured at an unlisted temperature: a = 12.646 Å, b = 4.782 Å, c = 5.425 Å and β = 103.91° (Jansen, Acta Crystallographica B, 1979; COD 9011205). The relaxed volume is 0.3% larger. In the measured cell, the relaxed fractional coordinates put every atom within 0.02 Å of its measured place."], "notes_on_the_results": {"notes": ["Relaxed Sb₂O₅: space group C2/c, 14 atoms in the primitive cell, 11.41 Å³ per atom, 6.73 g/cm³", "Neighbours: Sb has 6 O at 1.90 to 2.11 Å [SbO₆ octahedron, uneven bonds, angles 77 to 96°]. O1 has 2 Sb at 1.92 Å (126° apart). O2 has 2 Sb at 1.90 and 1.92 Å (138° apart). O3 has 3 Sb (1 at 2.04, 1 at 2.08 and 1 at 2.11 Å). The shortest Sb–Sb distance is 3.25 Å.", "Formation energy: −1.494 eV per atom, from rhombohedral Sb (space group R-3m) and O₂ molecules.", "Magnetism: no moments survive from a start with parallel spins.", "Band gap (r²SCAN+rVV10): 1.41 eV, indirect, from a point near k = (0.23, 0, −0.14) to Γ. At their nearest, the two edges' k-points lie 0.18 Å⁻¹ apart. The least direct gap is 1.45 eV, at Γ. Here k is in the reciprocal axes of the conventional cell.", "Band gap in r²SCAN+rVV10, with spin–orbit coupling: 1.41 eV, against 1.41 eV without it. With it the least direct gap is 1.46 eV.", "In r²SCAN+rVV10 the coupling raises the formation energy by 0.012 eV per atom, to −1.482."]}, "run_times": {"this_calculation": ["r²SCAN+rVV10 single point, 2 runs (14 atoms): 5 s (48 k-points) and 8 s (60 k-points, spin-polarised) on 4 vCPUs (AMD EPYC).", "r²SCAN+rVV10 single point (14 atoms, 240 k-points): 8 s on 16 vCPUs (Intel Xeon).", "r²SCAN+rVV10 relaxation (14 atoms, 60 k-points, 6 steps): 8 s on 16 vCPUs (Intel Xeon).", "r²SCAN+rVV10 single point with band energies (14 atoms, 60 k-points, bands at 135 k-points): 7 s on 16 vCPUs (Intel Xeon).", "r²SCAN+rVV10 single point with band energies (14 atoms, 60 k-points, bands at 15 k-points): 6 s on 4 vCPUs (AMD EPYC).", "r²SCAN+rVV10+SOC single point with band energies (14 atoms, 48 k-points, bands at 12 k-points): 8 s on 16 vCPUs (Intel Xeon).", "Together these used 9.5 vCPU-minutes."]}}